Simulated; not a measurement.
{"step": "Ge–H → bare Ge + H in a nearby bond, in a cell of charge +1", "site": "a dangling bond on Ge, backed by three Ge", "place": "0.9 Å into the Ge from interface 1, Ge(001) under GeO₂", "stack": "GeO₂ on Ge(001)", "series": ["H that leaves one passivated site, to end in a nearby bond (at H98, a dangling bond on Ge, backed by three Ge) in a stack of GeO₂ on Ge(001), by the charge", "the step X–H → bare X + H in a nearby bond, in a cell of charge +1 (X is the site's own atom), at the dangling bonds in a stack of GeO₂ on Ge(001)"], "model": "The clean cell has 193 atoms and is 11.4 × 11.4 Å in the plane. It repeats 18 Å of Ge and 11 Å of amorphous GeO₂, with no vacuum. In the plane the Ge has r²SCAN's lattice constant (a = 5.677 Å). The film is one small, fully bonded network of about 3.6 g/cm³, which stands in for the glass. The channel's atoms with one, two and three bonds to O number 4, 4 and 0 at interface 1, and 1, 4 and 3 at interface 2. The cell is one of 48 networks that were annealed by switching bonds under a model of springs, with six H atoms on chosen sorts of site. The learned potential PET-MAD relaxed the lowest, and r²SCAN chose among eight for a low energy, a clean gap, a small field in the channel and a usual density. The cell was aged until 47 anneals and pushes with PET-MAD proposed nothing that r²SCAN put 0.01 eV lower. r²SCAN then relaxed its atoms and its period. A real interface has many local structures, and this is only one.", "method": "Plane-wave PAW DFT in our DFT code, with waves that fade out about a cutoff of 510 eV and end at 561, the one k-point (¼, ¼, ¼) and 0.01 eV of Gaussian smearing. A model of springs sketched routes for this step, with its possible partners and the sides from which they meet. A learned potential followed those, and proposed 4 routes. The meta-GGA r²SCAN took a single point at each one's top, and relaxed the ends of each, with all atoms free in a fixed lattice. It ran a climbing-image nudged elastic band of five inner images on 3 of them, and the one with about the lowest top is given, with a preference for the named bonds and for low ends. That path dipped under an end, so it was run again from the dip. The values in the screened hybrid HSE06 and the double range-separated hybrid HISS are single points on r²SCAN's structures. A charge's periodic images are removed by this study's own solution of Komsa and Pasquarello's model for layered dielectrics. A band edge is the bulk's in the same functional, lined up by the potential in its layer. Every functional's start, top and end were solved with a search for lower electronic states. This is one step at one site of one model, and another mechanism can be lower. The energies have no vibrations, tunnelling or temperature.", "known_errors": "Against 10 measured activation energies of H₂'s reaction with dangling bonds and of the H's loss, with zero-point terms, HSE06 was 0.35 eV off on average (16% of their size). That missed our marks, but beat predicting no change between like cases. The others' mean misses were: HISS 0.36 eV (17%), r²SCAN 0.39 eV (18%). At the Si and Ge of a channel, its barriers counted from H₂ in the gas were on average 0.33 eV too low (21%), and its energies to free an H atom 0.48 eV too high (18%). Some of the measured barriers count from H₂ dissolved in the oxide, which could move that first error by 0.1 eV (6%) either way. Those are all in Si, SiGe, SiC or SiO₂, and no other material's, passivant's or step's energy was checked. This stack's HSE06 barrier for holes from Ge into amorphous GeO₂, as a mean over its interfaces, is 0.64 eV (16%) under the median of 3 laboratories' measurements, which span 0.9 eV. In 162 cases drawn at random, a wider search from another seed found a top over 0.1 eV lower in r²SCAN for 11, by up to 1.05 eV (65% of its barrier). In 124 cases, VASP's r²SCAN barrier on the same structures differed by 0.01 eV on average (0.9%).", "notes": ["The hybrids' values are single points on r²SCAN's path.", "In HSE06, HISS and r²SCAN throughout the step a carrier stays in the stack's own bands, or on atoms further from the site, so the reacting atoms have another charge than the cell's, and the energies have no correction."], "conventions": "The reaction energy is the end's less the start's. Each is this route's own local minimum, with the reactants or the products side by side, and their lowest form can lie well under it. Atoms keep their numbers in the clean stack, but for added ones and the site's own H, which follow those, and z runs across the layers. Each near atom is given in one periodic image, so a bond may cross the cell's edge. An IAO charge is an atom's charge in our DFT code's intrinsic atomic orbitals. This thin cell's gap is wider than the bulk's, so it can hold a carrier on atoms that it would leave in a thick layer.", "bonds_in_r²SCAN": {"broken": ["Ge82–Ge90", "Ge93–H194"], "formed": ["Ge82–H194", "Ge90–H194"]}, "barrier_eV": {"HSE06": 2.03, "HISS": 2.31, "r²SCAN": 1.93}, "reverse_barrier_eV": {"HSE06": 0.71, "HISS": 0.79, "r²SCAN": 0.73}, "reaction_energy_eV": {"HSE06": 1.31, "HISS": 1.52, "r²SCAN": 1.2}, "agreement_of_the_functionals": {"spread_of_the_barrier": "0.38 eV, or 19% of HSE06's barrier", "all_give_the_reaction_energy_one_sign": true}, "paths": {"r²SCAN": {"distance_along_it_angstrom": [0.0, 0.96, 2.05, 2.84, 3.88, 4.72, 5.51], "uncorrected_energy_eV": [0.0, 0.5, 1.21, 1.15, 1.93, 1.33, 1.2], "lengths_angstrom": {"Ge82–Ge90": [2.49, 2.51, 2.47, 2.46, 2.7, 3.15, 3.31], "Ge82–H194": [3.29, 2.57, 1.76, 1.64, 1.58, 1.69, 1.7], "Ge90–H194": [4.41, 3.51, 3.12, 3.06, 2.2, 1.69, 1.69], "Ge93–H194": [1.53, 1.53, 1.7, 1.78, 2.33, 3.02, 3.3]}}}, "hydrogen's_vibrations_in_r²SCAN": {"moving_atoms_with_all_others_held": ["H194"], "harmonic_modes_per_cm": {"start": [553, 562, 2104], "top": ["618i", 442, 1810], "end": [584, 720, 1619]}, "zero_point_energy_to_add_eV": {"barrier": {"H": -0.06, "D": -0.042}, "reverse_barrier": {"H": -0.042, "D": -0.029}, "reaction_energy": {"H": -0.018, "D": -0.013}}}, "rates": {"about": "Estimates as (kT/h) exp(−barrier/kT), with any zero-point term above, and with no entropy or tunnelling. They are for atoms that already lie as at that end, so the supply of a reactant isn't in them. A barrier under 0.15 eV has none, nor has a path with no top between its ends, or an end that is held or that lies over a dip. The isotope ratio is from the harmonic partition functions of the modes above. An error of 0.1 eV is a factor of 18 at 125 °C, and of 6 at 400 °C.", "forward at 125 °C": {"log10_per_second": {"HSE06": -12.0, "HISS": -15.6, "r²SCAN": -10.8}, "spread_in_decades": 4.8, "rate_over_that_with_D_for_every_moving_H": 1.8}, "forward at 400 °C": {"log10_per_second": {"HSE06": -1.6, "HISS": -3.7, "r²SCAN": -0.9}, "spread_in_decades": 2.8, "rate_over_that_with_D_for_every_moving_H": 1.6}, "reverse at 125 °C": {"log10_per_second": {"HSE06": 4.5, "HISS": 3.5, "r²SCAN": 4.2}, "spread_in_decades": 1.0, "rate_over_that_with_D_for_every_moving_H": 1.5}, "reverse at 400 °C": {"log10_per_second": {"HSE06": 8.1, "HISS": 7.5, "r²SCAN": 8.0}, "spread_in_decades": 0.6, "rate_over_that_with_D_for_every_moving_H": 1.4}}, "electrons_in_HSE06": {"gap of Ge, eV": 0.67, "start": {"iao_charges": {"H194": 0.01, "Ge93": 0.04, "Ge82": -0.04, "Ge90": 0.94}, "hirshfeld_spins": {"Ge73": 0.01, "Ge37": 0.01, "Ge50": 0.01, "Ge51": 0.01}}, "top": {"iao_charges": {"H194": 0.07, "Ge93": 0.0, "Ge82": -0.04, "Ge90": 0.98}, "hirshfeld_spins": {"Ge93": 0.02, "Ge96": 0.02, "Ge82": 0.02, "Ge65": 0.01}}, "end": {"iao_charges": {"H194": -0.13, "Ge93": -0.06, "Ge82": 0.15, "Ge90": 1.1}, "hirshfeld_spins": {"Ge27": 0.01, "Ge29": 0.01, "Ge17": 0.01, "Ge18": 0.01}}}, "ends_in_r²SCAN": {"start": [{"atom": "H194", "bonds_angstrom": {"Ge93": 1.527}}, {"atom": "Ge93", "bonds_angstrom": {"H194": 1.527, "Ge87": 2.406, "Ge97": 2.437, "Ge82": 2.461}, "bond_angles_degrees": [106.0, 107.9, 108.7, 109.2, 111.9, 113.0]}, {"atom": "Ge82", "bonds_angstrom": {"Ge93": 2.461, "Ge74": 2.477, "Ge77": 2.481, "Ge90": 2.486}, "bond_angles_degrees": [98.5, 108.8, 108.9, 109.7, 112.6, 117.7]}, {"atom": "Ge90", "bonds_angstrom": {"O158": 1.768, "O170": 1.784, "Ge81": 2.479, "Ge82": 2.486}, "bond_angles_degrees": [104.1, 107.5, 109.9, 110.2, 110.3, 114.6]}], "end": [{"atom": "H194", "bonds_angstrom": {"Ge90": 1.685, "Ge82": 1.705}, "bond_angles_degrees": [155.2]}, {"atom": "Ge93", "bonds_angstrom": {"Ge87": 2.468, "Ge82": 2.488, "Ge97": 2.488}, "bond_angles_degrees": [87.2, 97.2, 100.2]}, {"atom": "Ge82", "bonds_angstrom": {"H194": 1.705, "Ge74": 2.478, "Ge93": 2.488, "Ge77": 2.493}, "bond_angles_degrees": [98.2, 100.1, 102.1, 109.7, 109.8, 131.1]}, {"atom": "Ge90", "bonds_angstrom": {"H194": 1.685, "O158": 1.745, "O170": 1.75, "Ge81": 2.451}, "bond_angles_degrees": [98.7, 102.5, 109.3, 109.8, 112.7, 121.0]}]}, "near_atoms_in_r²SCAN_angstrom": {"start": {"H194": [2.45, -0.64, 0.69], "Ge82": [0.06, 0.0, -1.46], "Ge90": [-1.14, 1.77, -0.19], "Ge93": [1.56, -1.49, -0.21], "O134": [-0.51, -1.52, 2.12], "O158": [-1.95, 1.21, 1.27], "O170": [0.02, 2.99, 0.4], "Ge97": [0.24, -2.89, 1.28], "Ge74": [-1.48, -1.38, -2.83], "Ge77": [1.39, 1.46, -2.97], "Ge115": [-1.86, 1.7, 2.95], "Ge87": [2.85, -2.75, -1.8], "O164": [2.28, 2.65, 2.44], "O144": [-0.61, 2.9, 3.16], "O182": [3.99, 0.89, 1.21], "O139": [1.14, -0.56, 4.2], "Ge95": [1.17, 4.2, -0.22], "Ge81": [-2.84, 2.86, -1.63], "O183": [1.05, -3.87, 2.53], "Ge94": [4.48, 1.61, -0.33], "Ge127": [3.78, 1.76, 2.71], "Ge68": [-0.09, -2.78, -4.35], "O133": [3.58, 0.65, 4.04], "Ge76": [-1.5, 4.34, -3.03], "O150": [3.94, -3.79, 1.07], "H99": [-3.88, 4.36, 1.13], "Ge96": [4.7, -3.67, -0.54], "Ge91": [-4.46, 4.0, -0.21]}, "top, those over 0.1 Å from the start": {"H194": [0.0, 0.0, 0.0], "Ge82": [0.14, -0.1, -1.58], "Ge93": [1.98, -1.23, 0.09], "Ge97": [0.42, -2.82, 1.23], "Ge87": [2.77, -2.71, -1.73]}, "end, those over 0.1 Å from the start": {"H194": [-0.69, 0.64, -0.58], "Ge82": [0.31, -0.33, -1.57], "Ge90": [-1.36, 2.09, -0.03], "Ge93": [1.95, -1.23, 0.07], "O158": [-2.17, 1.49, 1.39], "Ge97": [0.4, -2.81, 1.22], "Ge115": [-1.86, 1.76, 3.1], "Ge87": [2.78, -2.68, -1.74], "Ge81": [-2.91, 2.95, -1.72]}}, "other_routes_in_r²SCAN": ["Its top lies 0.02 eV over the given one's.", "Its top lies 0.14 eV over the given one's."], "run_times": ["r²SCAN relaxation in our DFT code (193 atoms): 119 s on 16 vCPUs (AMD EPYC).", "r²SCAN single point with a search for lower states in our DFT code, 4 runs (193 atoms): 159 to 650 s each on 16 vCPUs (AMD EPYC, Intel Xeon).", "sketches of the reaction's routes from a model of springs: 6 s on 2 vCPUs (AMD EPYC).", "searches for saddles and their ends with a learned potential, and not DFT (193 atoms): 23 s on one shared H100.", "r²SCAN single point in our DFT code, 4 runs (193 atoms): 203 to 339 s each on 16 vCPUs (AMD EPYC 9755).", "r²SCAN relaxation of a reaction's end in our DFT code, 10 runs (193 atoms): 227 to 1,031 s each on 16 vCPUs (AMD EPYC, Intel Xeon, Intel Xeon 6975P-C, Intel Xeon Platinum 8488C).", "r²SCAN elastic band in our DFT code, 4 runs (193 atoms): 1,637 to 3,016 s each on 32 vCPUs (AMD EPYC, AMD EPYC 9755, Intel Xeon).", "HSE06 single point with a search for lower states in our DFT code, 4 runs (193 atoms): 831 to 1,148 s each on 32 vCPUs (AMD EPYC, Intel Xeon).", "HISS single point with a search for lower states in our DFT code, 4 runs (193 atoms): 931 to 2,036 s each on 32 vCPUs (AMD EPYC, AMD EPYC 9755).", "r²SCAN displacements of hydrogen in our DFT code, 3 runs (193 atoms): 398 to 853 s each on 16 vCPUs (AMD EPYC, Intel Xeon)."]}